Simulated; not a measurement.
{"material": "GaN with Sc on 25% of the cation sites, as a (0001) film at 0% biaxial strain", "series": ["GaN with n Sc on cation sites, in a cell of 48 formula units, as a film at 0% strain: the number n changes", "GaN with 12 Sc on cation sites, in a cell of 48 formula units, as a film: the strain changes"], "method": "Plane-wave PAW DFT in our DFT code, with static nuclei, in a neutral periodic cell of 48 formula units, Ga36Sc12N48. Structures were searched with the learned potential PET-MAD, which also proposed the steps, and relaxed on r²SCAN+rVV10's forces at the k-point (¼, ¼, ¼). Values in r²SCAN, PBEsol and LDA are each relaxed again in that functional, on its own lattice, and HSE06's are single points on the r²SCAN+rVV10 structures. Energies, gaps and charges are taken on four k-points that include Γ, after a search for lower electronic states, which also tries spin in the main method, and in the others if the gap is narrow. A gap is between the last filled and the first empty level there, a defect's included. The smooth cutoff is centred at 570 eV, or 510 eV in HSE06. The film is a bulk cell with no surfaces, whose plane is held at this strain from the same composition's stress-free wurtzite phase (positive is tensile). Its height is free. The cations are in one fixed quasi-random arrangement. Coordinations are Hoppe's effective ones, with their weighted bond lengths. The layered structure is the wurtzite's own cell, relaxed with each column's mean buckling held at zero, so it needn't be a minimum. Two cells' levels are lined up by the mean electrostatic potential at their N atoms. There is no vibrational, surface or interface energy.", "known_errors": ["The checks against measurements give mean differences, for r²SCAN+rVV10 unless another method is named. Our marks were set beforehand. A value's is in brackets, and changes between compositions or stresses have to be within 50% of their size, with 80% going the right way.", "The lattice constant a, against AlScN and GaScN films: 0.8% off on 13 values (mark 1%); the changes are 31% off; 9 of 9 go the right way. This met our marks.", "The ratio c/a, against AlScN, AlBN, GaScN and ZnMgO films: 0.9% off on 20 values (mark 1.5%); the changes are 33% off; 12 of 12 go the right way. This met our marks.", "The HSE06 gap, against AlScN, AlBN, AlYN and ZnMgO films: 12% off on 13 values (mark 10%); the changes are 39% off; 7 of 8 go the right way. This missed our marks.", "The dopant's share past which rock salt is lower than wurtzite, against where it first appears in films: 33% off on 4 values (mark 25%). This missed our marks. It's 49% against 35 to 40% in AlScN, 37% against 58% in ZnMgO, and 19% against 30% in AlCrN.", "Other dopants weren't checked, nor the effects of vacancies or strain.", "VASP's r²SCAN+rVV10 differs by 1% on 7 energies (of 339 meV per formula unit on average).", "In undoped crystals, on 33 energies (of 350 meV per formula unit on average), the differences from the RPA are 3% for r²SCAN+rVV10, 5% for r²SCAN, 9% for PBEsol, 6% for LDA and 4% for HSE06.", "A doped cell's stress-free phases are searched twice, the second time harder. So a lower form may remain.", "Another quasi-random arrangement of the dopants changed 36 energies between phases by 5% on average, and 27 meV per formula unit at most."], "energy_over_the_wurtzite_phase_meV_per_formula_unit": {"layered hexagonal (held flat)": {"r²SCAN+rVV10": 385.1, "r²SCAN": 385.7, "PBEsol": 362.9, "LDA": 376.6, "HSE06": 392.2, "methods_agree_on_the_sign": "yes"}}, "lowest_of_these": {"r²SCAN+rVV10": "wurtzite", "r²SCAN": "wurtzite", "PBEsol": "wurtzite", "LDA": "wurtzite", "HSE06": "wurtzite"}, "changes": {"from": "GaN with Sc on 25% of the cation sites, stress-free", "the layered hexagonal (held flat) phase's energy over the wurtzite phase's, in meV per formula unit": {"r²SCAN+rVV10": 116.9, "r²SCAN": 106.9, "PBEsol": 114.6, "LDA": 124.5, "HSE06": 116.1, "methods_agree_on_the_sign": "yes"}, "the wurtzite phase's gap, in eV": {"r²SCAN+rVV10": 0.0, "r²SCAN": 0.0, "PBEsol": 0.0, "LDA": 0.0, "HSE06": 0.0, "methods_agree_on_the_sign": "too close to tell"}, "the wurtzite phase's last filled and first empty levels, in eV": {"HSE06": [0.0, 0.0]}}, "phases": {"wurtzite": {"search": "PET-MAD relaxed 17 starts, of which 17 kept this phase, and r²SCAN+rVV10 refined 1.", "r²SCAN+rVV10": {"a_A": 3.267, "c_A": 5.192, "c_over_a": 1.589, "mean_u": 0.3835, "least_and_most_buckling_of_a_column_A": [0.47, 0.65], "volume_per_cation_site_A3": 24.0, "by_element": {"Ga": {"coordination": 4.0, "bond_A": 1.955, "bader_charge_e": 1.65}, "Sc": {"coordination": 4.0, "bond_A": 2.075, "bader_charge_e": 1.9}, "N": {"coordination": 3.9, "bond_A": 1.978, "bader_charge_e": -1.71}}, "mean_stress_in_the_plane_GPa": 0.0}, "r²SCAN": {"a_A": 3.273, "c_A": 5.206}, "PBEsol": {"a_A": 3.268, "c_A": 5.197}, "LDA": {"a_A": 3.239, "c_A": 5.148}, "gap_eV": {"r²SCAN+rVV10": 2.83, "r²SCAN": 2.83, "PBEsol": 2.38, "LDA": 2.59, "HSE06": 3.66}}, "layered hexagonal (held flat)": {"r²SCAN+rVV10": {"a_A": 3.267, "c_A": 4.888, "c_over_a": 1.496, "mean_u": 0.5, "least_and_most_buckling_of_a_column_A": [0.0, 0.0], "volume_per_cation_site_A3": 22.59, "by_element": {"Ga": {"coordination": 3.1, "bond_A": 1.86, "bader_charge_e": 1.69}, "Sc": {"coordination": 4.0, "bond_A": 2.043, "bader_charge_e": 1.88}, "N": {"coordination": 3.1, "bond_A": 1.894, "bader_charge_e": -1.73}}, "mean_stress_in_the_plane_GPa": -20.1}, "r²SCAN": {"a_A": 3.273, "c_A": 4.939}, "PBEsol": {"a_A": 3.268, "c_A": 4.884}, "LDA": {"a_A": 3.239, "c_A": 4.823}, "gap_eV": {"r²SCAN+rVV10": 2.44, "r²SCAN": 2.41, "PBEsol": 1.98, "LDA": 2.22, "HSE06": 3.21}, "last_filled_and_first_empty_levels'_shifts_from_the_wurtzite_phase_eV": {"HSE06": [0.72, 0.28]}}}, "r²SCAN+rVV10_structure_of_the_wurtzite_phase": {"cell_A": [[9.801, 0.0, 0.0], [0.0, 11.317, 0.0], [0.0, 0.0, 10.384]], "fractional_positions": {"Ga": "0.9989 0.0034 0.9999; 0.1627 0.2514 0.0011; 0.9992 0.1641 0.2512; 0.1626 0.4134 0.2487; 0.9948 0.0008 0.5019; 0.1562 0.2526 0.5011; 0.9956 0.1686 0.7515; 0.1604 0.4165 0.7522; 0.9994 0.4988 0.9993; 0.0017 0.6693 0.2529; 0.1585 0.9182 0.2548; 0.9956 0.4986 0.5028; 0.1583 0.7517 0.5042; 0.9927 0.6648 0.7484; 0.1605 0.9191 0.7481; 0.3306 0.1722 0.2589; 0.5030 0.4109 0.2553; 0.5074 0.2487 0.5010; 0.3331 0.4975 0.0054; 0.5013 0.7486 0.9975; 0.5057 0.9199 0.2546; 0.5083 0.7504 0.5037; 0.5030 0.9145 0.7474; 0.8354 0.2486 0.0004; 0.6688 0.1622 0.2555; 0.6727 0.9980 0.5035; 0.8339 0.2496 0.5030; 0.6737 0.1650 0.7488; 0.8368 0.4168 0.7528; 0.6668 0.5019 0.9987; 0.8370 0.7489 0.0000; 0.8370 0.9186 0.2524; 0.6749 0.5012 0.5042; 0.8341 0.7503 0.5015; 0.6750 0.6703 0.7525; 0.8387 0.9156 0.7494", "Sc": "0.1571 0.7503 0.9938; 0.3301 0.0007 0.0063; 0.5020 0.2538 0.0016; 0.3330 0.9962 0.4853; 0.3285 0.1647 0.7399; 0.5047 0.4184 0.7430; 0.3318 0.6711 0.2464; 0.3289 0.4965 0.4894; 0.3328 0.6677 0.7439; 0.6724 0.9960 0.9949; 0.8355 0.4135 0.2460; 0.6688 0.6699 0.2450", "N": "0.9996 0.0023 0.1893; 0.1634 0.2483 0.1911; 0.9966 0.1645 0.4398; 0.1502 0.4122 0.4353; 0.9979 0.0047 0.6896; 0.1516 0.2553 0.6881; 0.9989 0.1684 0.9403; 0.1655 0.4169 0.9424; 0.0088 0.5069 0.1865; 0.1582 0.7577 0.1929; 0.9976 0.6638 0.4422; 0.1503 0.9126 0.4413; 0.9987 0.5005 0.6914; 0.1525 0.7543 0.6941; 0.9874 0.6574 0.9344; 0.1580 0.9239 0.9354; 0.3316 0.0027 0.2143; 0.5014 0.2451 0.2032; 0.3305 0.1797 0.4494; 0.5142 0.4136 0.4458; 0.3327 0.9873 0.6875; 0.5110 0.2430 0.6892; 0.3260 0.1721 0.9404; 0.5001 0.4266 0.9419; 0.3340 0.4888 0.1989; 0.5002 0.7623 0.1847; 0.3327 0.6780 0.4508; 0.5156 0.9118 0.4415; 0.3226 0.4940 0.6869; 0.5137 0.7513 0.6907; 0.3369 0.6618 0.9488; 0.4978 0.9095 0.9347; 0.6696 0.9996 0.1960; 0.8332 0.2386 0.1884; 0.6707 0.1632 0.4442; 0.8337 0.4145 0.4461; 0.6715 0.9986 0.6938; 0.8339 0.2518 0.6912; 0.6755 0.1696 0.9356; 0.8334 0.4149 0.9444; 0.6587 0.4955 0.1862; 0.8446 0.7564 0.1880; 0.6703 0.6649 0.4450; 0.8346 0.9153 0.4414; 0.6813 0.5077 0.6922; 0.8352 0.7529 0.6890; 0.6699 0.6683 0.9439; 0.8464 0.9100 0.9364"}}, "run_times": ["one phase's search with PET-MAD, and its r²SCAN+rVV10 relaxations in our DFT code, 2 runs (96 atoms): 131 to 198 s each on 4 vCPUs (AMD EPYC).", "one phase's r²SCAN+rVV10 relaxations in our DFT code as a clamped film, with starts and steps from PET-MAD (96 atoms): 145 s on 8 vCPUs (AMD EPYC).", "one route's r²SCAN+rVV10 relaxations and elastic bands in our DFT code, with starts and steps from PET-MAD (96 atoms): 1,071 s on 8 vCPUs (Intel Xeon).", "r²SCAN+rVV10 single points in our DFT code, with a search for lower electronic states and Bader charges (96 atoms): 745 s on 8 vCPUs (Intel Xeon).", "the phases, bands and saddle relaxed again in r²SCAN, in our DFT code, with steps from PET-MAD (96 atoms): 1,149 s on 8 vCPUs (Intel Xeon).", "r²SCAN single points in our DFT code, with a search for lower electronic states (96 atoms): 598 s on 8 vCPUs (Intel Xeon).", "the phases, bands and saddle relaxed again in PBEsol, in our DFT code, with steps from PET-MAD (96 atoms): 372 s on 8 vCPUs (Intel Xeon).", "PBEsol single points in our DFT code, with a search for lower electronic states (96 atoms): 63 s on 8 vCPUs (AMD EPYC).", "the phases, bands and saddle relaxed again in LDA, in our DFT code, with steps from PET-MAD (96 atoms): 442 s on 8 vCPUs (AMD EPYC).", "LDA single points in our DFT code, with a search for lower electronic states (96 atoms): 77 s on 8 vCPUs (Intel Xeon).", "HSE06 single points in our DFT code, with a search for lower electronic states (96 atoms): 1,535 s on 16 vCPUs (Intel Xeon)."]}